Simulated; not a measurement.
{"material": "amorphous HfO₂ on SiGe", "family": "amorphous insulators on silicon, germanium and other cubic channels", "design": {"channel": "SiGe", "host": "Hf", "guest": "Hf", "share": 0.4, "nitrogen": 0}, "what": "one periodic stack of amorphous HfO₂ and SiGe(001), with two interfaces", "formula": "Hf38Ge44O92Si44", "method": "A stack is periodic, with two abrupt interfaces on SiGe(001), and has no native oxide, interlayer, hydrogen or fixed charge. The insulator has just enough extra anions to take the electrons of the faces' cut bonds. The channel is an unstrained, ordered cell of eight atoms, and not a random alloy. The insulator was melted and quenched between the faces by the learned potential PET-MAD, with every mass set to 25 u, under restraints that keep the channel whole, its back bonds free of anions, the anions apart and the film unpolarised. Then r²SCAN relaxed it for up to about eight steps at one k-point, with the channel's inner planes held, and lined up the two sides by the potentials at their atoms. The insulator's edges are medians over 6 cells of the glass alone, which PET-MAD quenched and r²SCAN relaxed. They are from PBE0 with 1/ε∞ of exact exchange, in one snapshot of PET-MAD's zero-point and 300 K vibrations. The channel's edges are HSE06's at r²SCAN's lattice, with the valence edge raised as spin–orbit coupling raises r²SCAN's. The code is our DFT code, but for the channel's lattice and spin–orbit shift and the glass's ε∞, which are VASP's.", "check_against_measurements": {"summary": "This method failed its check, against internal photoemission from one group on 12 channels and photoemission from seven groups on silicon. Between channels, a change in the insulator's conduction edge over the channel's valence edge was 0.68 eV off (root mean square), where 0.5 was allowed and predicting no change gives 0.70. A change of insulator was 0.69 eV off for electrons, against 0.64, and 0.87 for holes, against 0.92. Without silica, both were about twice as far off as predicting no change. Against internal photoemission, the conduction edges of insulators other than silica lay 0.5 eV too low on silicon, on average, and 0.5 eV too high on germanium. Barriers for holes were 0.7 eV too high on average, and Al₂O₃'s and HfO₂'s on silicon 0.9 to 2.3 eV too high. Nine of the alloy channels weren't compared, SiGe among them. The channel's gap, which the barrier for electrons subtracts, is unchecked, as are the density, the permittivity and the bonds.", "properties": {}}, "caveats": ["The potential feels no long-range field, and it sets where the ions near the interface end up, and so the interface's dipole. Melting eight pairs again in r²SCAN moved their mean barriers by up to 0.7 eV, and the standard errors leave that out.", "A stack has a gap if r²SCAN gives it over 0.3 eV at its one k-point. The others are averaged in, and the mean is unsound if they are the majority.", "By our own rule, a cell is partly crystallised if its cations' strongest Bragg peak is over half a perfect crystal's. Glassy ones have 0.15 to 0.4 of it, and some lie between.", "The hybrid's gaps of these glasses can miss those of real films by about 2 eV either way. Silica's is 9.9 eV against a measured 8.9 (Afanas'ev and Stesmans, 2000)."], "this_stack": {"electron_barrier_ev": 2.001, "hole_barrier_ev": 3.349, "r2scan_gap_at_one_k_point_ev": 1.101}, "mean_of_all_stacks": {"electron_barrier_ev": 1.973, "hole_barrier_ev": 3.378, "percent_with_a_gap": 100.0}, "partly_crystallised": false, "strongest_bragg_peak_of_the_cations": 0.25, "mean_atom_of_the_channel_faces": {"bonds_to_insulator_anions": 2.062, "bonds_to_insulator_cations": 0.0, "bonds_along_the_face": 0.0, "share_with_under_four_bonds": 0.0}, "largest_force_left_ev_angstrom": 0.039, "quench_ps": 13.8, "structure_from_learned_potential": {"lattice_angstrom": [[11.106, 0.0, 0.0], [0.0, 11.106, 0.0], [0.0, 0.0, 30.029]], "sites_fractional": [["Si", 0.9749, 0.9767, 0.4683], ["Ge", 0.2764, 0.2836, 0.4636], ["Si", 0.9794, 0.4684, 0.4641], ["Ge", 0.256, 0.7655, 0.469], ["Si", 0.4816, 0.9723, 0.458], ["Ge", 0.7582, 0.2732, 0.4602], ["Si", 0.5057, 0.4724, 0.4732], ["Ge", 0.7602, 0.7765, 0.4568], ["Si", 0.1221, 0.3771, 0.4164], ["Ge", 0.3775, 0.1272, 0.4184], ["Si", 0.1198, 0.88, 0.4198], ["Ge", 0.3875, 0.6196, 0.4257], ["Si", 0.6191, 0.3818, 0.4146], ["Ge", 0.8796, 0.1218, 0.4198], ["Si", 0.6196, 0.879, 0.4095], ["Ge", 0.8821, 0.6207, 0.4186], ["Si", 0.0041, 0.246, 0.3715], ["Ge", 0.2447, 0.003, 0.3718], ["Si", 0.005, 0.7495, 0.3719], ["Ge", 0.2509, 0.5067, 0.3731], ["Si", 0.5035, 0.2483, 0.3705], ["Ge", 0.7501, 0.0077, 0.3692], ["Si", 0.4984, 0.7427, 0.3708], ["Ge", 0.7477, 0.5056, 0.3702], ["Si", 0.1223, 0.125, 0.3236], ["Ge", 0.3778, 0.375, 0.3236], ["Si", 0.1223, 0.625, 0.3236], ["Ge", 0.3778, 0.875, 0.3236], ["Si", 0.6223, 0.125, 0.3236], ["Ge", 0.8778, 0.375, 0.3236], ["Si", 0.6223, 0.625, 0.3236], ["Ge", 0.8778, 0.875, 0.3236], ["Si", 0.0027, 0.0, 0.2774], ["Ge", 0.2472, 0.25, 0.2774], ["Si", 0.0027, 0.5, 0.2774], ["Ge", 0.2472, 0.75, 0.2774], ["Si", 0.5027, 0.0, 0.2774], ["Ge", 0.7472, 0.25, 0.2774], ["Si", 0.5027, 0.5, 0.2774], ["Ge", 0.7472, 0.75, 0.2774], ["Si", 0.1223, 0.375, 0.2312], ["Ge", 0.3778, 0.125, 0.2312], ["Si", 0.1223, 0.875, 0.2312], ["Ge", 0.3778, 0.625, 0.2312], ["Si", 0.6223, 0.375, 0.2312], ["Ge", 0.8778, 0.125, 0.2312], ["Si", 0.6223, 0.875, 0.2312], ["Ge", 0.8778, 0.625, 0.2312], ["Si", 0.0027, 0.25, 0.1849], ["Ge", 0.2472, 0.0, 0.1849], ["Si", 0.0027, 0.75, 0.1849], ["Ge", 0.2472, 0.5, 0.1849], ["Si", 0.5027, 0.25, 0.1849], ["Ge", 0.7472, 0.0, 0.1849], ["Si", 0.5027, 0.75, 0.1849], ["Ge", 0.7472, 0.5, 0.1849], ["Si", 0.1223, 0.125, 0.1387], ["Ge", 0.3778, 0.375, 0.1387], ["Si", 0.1223, 0.625, 0.1387], ["Ge", 0.3778, 0.875, 0.1387], ["Si", 0.6223, 0.125, 0.1387], ["Ge", 0.8778, 0.375, 0.1387], ["Si", 0.6223, 0.625, 0.1387], ["Ge", 0.8778, 0.875, 0.1387], ["Si", 0.0029, 0.0052, 0.0903], ["Ge", 0.2503, 0.2453, 0.0893], ["Si", 0.0084, 0.4967, 0.093], ["Ge", 0.2489, 0.7497, 0.0929], ["Si", 0.5114, 0.9909, 0.0912], ["Ge", 0.7516, 0.2477, 0.0914], ["Si", 0.5042, 0.4984, 0.0925], ["Ge", 0.7443, 0.7519, 0.09], ["Si", 0.1244, 0.3751, 0.0432], ["Ge", 0.396, 0.1212, 0.0457], ["Si", 0.1336, 0.8859, 0.0459], ["Ge", 0.3986, 0.6419, 0.0484], ["Si", 0.6287, 0.3778, 0.0462], ["Ge", 0.8855, 0.1329, 0.0414], ["Si", 0.618, 0.8638, 0.0376], ["Ge", 0.8863, 0.6282, 0.0495], ["Si", 0.9838, 0.2833, 0.9932], ["Ge", 0.2985, 0.9699, 0.9972], ["Si", 0.026, 0.7408, 0.007], ["Ge", 0.247, 0.5274, 0.0051], ["Si", 0.5347, 0.2337, 0.0004], ["Ge", 0.7382, 0.0188, 0.9959], ["Si", 0.4967, 0.757, 0.9775], ["Ge", 0.7746, 0.492, 0.0021], ["O", 0.8438, 0.4297, 0.8533], ["O", 0.5692, 0.1888, 0.8732], ["Hf", 0.7727, 0.8016, 0.8149], ["O", 0.6634, 0.4227, 0.7015], ["Hf", 0.4512, 0.6369, 0.631], ["Hf", 0.7099, 0.2981, 0.8486], ["O", 0.2477, 0.1577, 0.8707], ["O", 0.3644, 0.8259, 0.9823], ["O", 0.5449, 0.5803, 0.7527], ["O", 0.4787, 0.9794, 0.5817], ["Hf", 0.0532, 0.3814, 0.6312], ["Hf", 0.4088, 0.1723, 0.9066], ["O", 0.2209, 0.2263, 0.5139], ["Hf", 0.7803, 0.581, 0.8884], ["Hf", 0.0142, 0.502, 0.8357], ["O", 0.6235, 0.1322, 0.9776], ["Hf", 0.1217, 0.6549, 0.9178], ["O", 0.8619, 0.1899, 0.8627], ["O", 0.3953, 0.1624, 0.7941], ["Hf", 0.84, 0.3478, 0.7063], ["O", 0.6284, 0.3822, 0.7964], ["O", 0.8742, 0.375, 0.4789], ["Hf", 0.368, 0.3114, 0.6327], ["O", 0.0537, 0.1461, 0.8143], ["O", 0.3164, 0.7996, 0.8831], ["O", 0.3207, 0.8855, 0.7212], ["O", 0.6726, 0.9469, 0.6712], ["O", 0.0944, 0.5407, 0.5992], ["O", 0.2774, 0.6335, 0.7677], ["Hf", 0.6791, 0.621, 0.5594], ["Hf", 0.1213, 0.141, 0.5561], ["O", 0.4266, 0.0013, 0.8707], ["O", 0.7153, 0.1112, 0.5902], ["O", 0.394, 0.4226, 0.7902], ["O", 0.3781, 0.3426, 0.8793], ["O", 0.2999, 0.0426, 0.9431], ["O", 0.6756, 0.2417, 0.509], ["Hf", 0.8768, 0.0828, 0.8021], ["Hf", 0.5252, 0.3632, 0.7381], ["O", 0.8995, 0.6442, 0.8152], ["O", 0.4621, 0.2975, 0.9576], ["O", 0.9115, 0.0005, 0.6314], ["Hf", 0.2356, 0.7367, 0.8227], ["O", 0.9936, 0.0196, 0.7475], ["Hf", 0.2271, 0.9648, 0.8785], ["O", 0.5417, 0.1901, 0.7214], ["O", 0.2114, 0.0198, 0.589], ["O", 0.1947, 0.3217, 0.7634], ["O", 0.9909, 0.7782, 0.9561], ["O", 0.8728, 0.8765, 0.482], ["O", 0.0505, 0.5228, 0.5051], ["O", 0.5561, 0.8093, 0.9316], ["O", 0.7732, 0.719, 0.7521], ["O", 0.8537, 0.6281, 0.5529], ["O", 0.2021, 0.2841, 0.6136], ["Hf", 0.5829, 0.1477, 0.5518], ["Hf", 0.5339, 0.5327, 0.8195], ["Hf", 0.3856, 0.0729, 0.7299], ["O", 0.616, 0.4487, 0.8801], ["O", 0.0251, 0.2822, 0.6898], ["O", 0.5636, 0.0145, 0.5016], ["Hf", 0.6777, 0.0498, 0.7225], ["O", 0.8148, 0.7195, 0.6648], ["Hf", 0.2836, 0.295, 0.8224], ["O", 0.89, 0.9329, 0.8397], ["O", 0.3747, 0.0983, 0.6632], ["O", 0.9908, 0.2313, 0.5873], ["O", 0.8736, 0.3751, 0.9831], ["O", 0.4255, 0.7604, 0.8047], ["Hf", 0.1359, 0.9082, 0.7471], ["O", 0.5901, 0.5107, 0.5147], ["O", 0.4737, 0.2445, 0.5869], ["Hf", 0.7905, 0.868, 0.6328], ["O", 0.0602, 0.0279, 0.8995], ["O", 0.7738, 0.9562, 0.7667], ["O", 0.689, 0.8178, 0.5805], ["O", 0.1699, 0.5918, 0.8558], ["Hf", 0.9574, 0.6594, 0.7488], ["O", 0.5266, 0.981, 0.7572], ["Hf", 0.9268, 0.8931, 0.9061], ["O", 0.3965, 0.3785, 0.4848], ["Hf", 0.3415, 0.9587, 0.6227], ["O", 0.041, 0.2479, 0.9459], ["O", 0.7762, 0.1772, 0.6876], ["O", 0.2223, 0.9269, 0.8118], ["O", 0.1239, 0.5054, 0.6799], ["O", 0.9749, 0.569, 0.9015], ["O", 0.7412, 0.5593, 0.9506], ["Hf", 0.0398, 0.2018, 0.8806], ["O", 0.0655, 0.52, 0.7703], ["O", 0.8153, 0.9776, 0.9468], ["O", 0.386, 0.4792, 0.6161], ["O", 0.625, 0.901, 0.8383], ["O", 0.0797, 0.7705, 0.7858], ["O", 0.6306, 0.5829, 0.6231], ["Hf", 0.0337, 0.6551, 0.5522], ["O", 0.4939, 0.6105, 0.9652], ["Hf", 0.4442, 0.4826, 0.9215], ["Hf", 0.069, 0.1964, 0.7469], ["O", 0.0306, 0.0413, 0.5118], ["O", 0.8683, 0.3611, 0.6389], ["O", 0.6958, 0.1508, 0.8023], ["O", 0.3073, 0.7778, 0.6281], ["O", 0.1003, 0.81, 0.8832], ["O", 0.3719, 0.3705, 0.7], ["O", 0.8661, 0.5256, 0.7161], ["O", 0.4348, 0.5998, 0.8717], ["O", 0.3272, 0.6203, 0.6887], ["Hf", 0.698, 0.6187, 0.6991], ["O", 0.2688, 0.5205, 0.9434], ["O", 0.1154, 0.3535, 0.8514], ["O", 0.0498, 0.7653, 0.6055], ["O", 0.5412, 0.7225, 0.6848], ["O", 0.3974, 0.8693, 0.4863], ["O", 0.4823, 0.7, 0.5674], ["Hf", 0.151, 0.6811, 0.6487], ["O", 0.6491, 0.6665, 0.8411], ["O", 0.1711, 0.7405, 0.5172], ["O", 0.0753, 0.7625, 0.7027], ["O", 0.1271, 0.6378, 0.9896], ["O", 0.2072, 0.0834, 0.7333], ["O", 0.6561, 0.7448, 0.5016], ["Hf", 0.8509, 0.1647, 0.6252], ["Hf", 0.2347, 0.4856, 0.7324], ["Hf", 0.418, 0.7263, 0.736], ["O", 0.8156, 0.7595, 0.8852], ["Hf", 0.5429, 0.0586, 0.8213], ["O", 0.8927, 0.2532, 0.7623], ["Hf", 0.4976, 0.7949, 0.8695], ["Hf", 0.5425, 0.8482, 0.5411]]}, "structure_after_r2scan": {"lattice_angstrom": [[11.106, 0.0, 0.0], [0.0, 11.106, 0.0], [0.0, 0.0, 30.029]], "sites_fractional": [["Si", 0.9741, 0.9755, 0.4675], ["Ge", 0.2748, 0.2816, 0.4633], ["Si", 0.9768, 0.465, 0.4642], ["Ge", 0.2512, 0.7647, 0.4665], ["Si", 0.4782, 0.9711, 0.457], ["Ge", 0.7551, 0.2725, 0.4601], ["Si", 0.5014, 0.4722, 0.4708], ["Ge", 0.7584, 0.7778, 0.457], ["Si", 0.1207, 0.375, 0.4166], ["Ge", 0.3759, 0.1277, 0.4181], ["Si", 0.118, 0.8794, 0.4189], ["Ge", 0.3839, 0.62, 0.4258], ["Si", 0.6189, 0.3799, 0.4144], ["Ge", 0.8766, 0.1218, 0.4205], ["Si", 0.6184, 0.8776, 0.4095], ["Ge", 0.8793, 0.6208, 0.4201], ["Si", 0.0026, 0.245, 0.3712], ["Ge", 0.2441, 0.0019, 0.371], ["Si", 0.0026, 0.7481, 0.3717], ["Ge", 0.25, 0.5045, 0.3727], ["Si", 0.5032, 0.248, 0.3699], ["Ge", 0.7493, 0.0065, 0.3689], ["Si", 0.4968, 0.7417, 0.3705], ["Ge", 0.7477, 0.5046, 0.37], ["Si", 0.1223, 0.125, 0.3236], ["Ge", 0.3778, 0.375, 0.3236], ["Si", 0.1223, 0.625, 0.3236], ["Ge", 0.3778, 0.875, 0.3236], ["Si", 0.6223, 0.125, 0.3236], ["Ge", 0.8778, 0.375, 0.3236], ["Si", 0.6223, 0.625, 0.3236], ["Ge", 0.8778, 0.875, 0.3236], ["Si", 0.0027, 0.0, 0.2774], ["Ge", 0.2472, 0.25, 0.2774], ["Si", 0.0027, 0.5, 0.2774], ["Ge", 0.2472, 0.75, 0.2774], ["Si", 0.5027, 0.0, 0.2774], ["Ge", 0.7472, 0.25, 0.2774], ["Si", 0.5027, 0.5, 0.2774], ["Ge", 0.7472, 0.75, 0.2774], ["Si", 0.1223, 0.375, 0.2312], ["Ge", 0.3778, 0.125, 0.2312], ["Si", 0.1223, 0.875, 0.2312], ["Ge", 0.3778, 0.625, 0.2312], ["Si", 0.6223, 0.375, 0.2312], ["Ge", 0.8778, 0.125, 0.2312], ["Si", 0.6223, 0.875, 0.2312], ["Ge", 0.8778, 0.625, 0.2312], ["Si", 0.0027, 0.25, 0.1849], ["Ge", 0.2472, 0.0, 0.1849], ["Si", 0.0027, 0.75, 0.1849], ["Ge", 0.2472, 0.5, 0.1849], ["Si", 0.5027, 0.25, 0.1849], ["Ge", 0.7472, 0.0, 0.1849], ["Si", 0.5027, 0.75, 0.1849], ["Ge", 0.7472, 0.5, 0.1849], ["Si", 0.1223, 0.125, 0.1387], ["Ge", 0.3778, 0.375, 0.1387], ["Si", 0.1223, 0.625, 0.1387], ["Ge", 0.3778, 0.875, 0.1387], ["Si", 0.6223, 0.125, 0.1387], ["Ge", 0.8778, 0.375, 0.1387], ["Si", 0.6223, 0.625, 0.1387], ["Ge", 0.8778, 0.875, 0.1387], ["Si", 0.001, 0.0062, 0.0907], ["Ge", 0.248, 0.2468, 0.0899], ["Si", 0.0057, 0.4985, 0.093], ["Ge", 0.2476, 0.75, 0.0929], ["Si", 0.5091, 0.9917, 0.0906], ["Ge", 0.7502, 0.2489, 0.0913], ["Si", 0.5003, 0.5004, 0.0926], ["Ge", 0.7416, 0.7538, 0.0904], ["Si", 0.1206, 0.3746, 0.0431], ["Ge", 0.3899, 0.1217, 0.0455], ["Si", 0.129, 0.8852, 0.0463], ["Ge", 0.3942, 0.6409, 0.0471], ["Si", 0.6234, 0.3782, 0.0462], ["Ge", 0.8831, 0.1324, 0.0413], ["Si", 0.6151, 0.8634, 0.0365], ["Ge", 0.881, 0.6287, 0.0493], ["Si", 0.9791, 0.2831, 0.9941], ["Ge", 0.2912, 0.9701, 0.9974], ["Si", 0.021, 0.7409, 0.0072], ["Ge", 0.2406, 0.5275, 0.0056], ["Si", 0.53, 0.2324, 0.0007], ["Ge", 0.7348, 0.0186, 0.9971], ["Si", 0.4884, 0.7529, 0.9797], ["Ge", 0.7701, 0.4899, 0.0028], ["O", 0.8324, 0.4293, 0.8526], ["O", 0.5587, 0.1856, 0.873], ["Hf", 0.763, 0.7989, 0.8148], ["O", 0.6548, 0.4209, 0.7011], ["Hf", 0.445, 0.6326, 0.6295], ["Hf", 0.6986, 0.2958, 0.8486], ["O", 0.2363, 0.1553, 0.8703], ["O", 0.3575, 0.828, 0.9821], ["O", 0.5338, 0.5758, 0.7522], ["O", 0.471, 0.9749, 0.582], ["Hf", 0.0468, 0.3763, 0.6297], ["Hf", 0.3981, 0.1708, 0.9064], ["O", 0.2233, 0.2221, 0.5143], ["Hf", 0.7698, 0.5788, 0.8887], ["Hf", 0.003, 0.5006, 0.8355], ["O", 0.6223, 0.1337, 0.9788], ["Hf", 0.1113, 0.6527, 0.9176], ["O", 0.8521, 0.1893, 0.8626], ["O", 0.3838, 0.1601, 0.7941], ["Hf", 0.8316, 0.3454, 0.7043], ["O", 0.6161, 0.3798, 0.7967], ["O", 0.8706, 0.3733, 0.4797], ["Hf", 0.3619, 0.3052, 0.6326], ["O", 0.0429, 0.1466, 0.8137], ["O", 0.3059, 0.7971, 0.8822], ["O", 0.3138, 0.8841, 0.7199], ["O", 0.6556, 0.9469, 0.6712], ["O", 0.0878, 0.536, 0.5986], ["O", 0.2649, 0.6323, 0.7665], ["Hf", 0.6743, 0.6199, 0.5578], ["Hf", 0.1205, 0.1387, 0.5557], ["O", 0.4162, 0.9986, 0.8701], ["O", 0.7116, 0.1021, 0.5879], ["O", 0.3812, 0.4221, 0.7901], ["O", 0.3677, 0.34, 0.8789], ["O", 0.2902, 0.0409, 0.9426], ["O", 0.6701, 0.24, 0.5088], ["Hf", 0.8665, 0.0809, 0.802], ["Hf", 0.516, 0.3646, 0.7381], ["O", 0.8912, 0.6433, 0.8146], ["O", 0.4557, 0.2927, 0.9573], ["O", 0.9009, 0.9976, 0.6337], ["Hf", 0.2255, 0.7331, 0.8221], ["O", 0.9851, 0.0151, 0.748], ["Hf", 0.2165, 0.962, 0.8778], ["O", 0.5333, 0.1912, 0.722], ["O", 0.2084, 0.0175, 0.5898], ["O", 0.1836, 0.3178, 0.7629], ["O", 0.9837, 0.7779, 0.9563], ["O", 0.8713, 0.8766, 0.4822], ["O", 0.0489, 0.5133, 0.5063], ["O", 0.5442, 0.8035, 0.9318], ["O", 0.7633, 0.7159, 0.7518], ["O", 0.849, 0.6299, 0.5507], ["O", 0.1968, 0.2797, 0.6122], ["Hf", 0.5773, 0.1447, 0.5509], ["Hf", 0.5223, 0.5313, 0.8199], ["Hf", 0.3757, 0.0732, 0.73], ["O", 0.606, 0.4461, 0.8805], ["O", 0.0162, 0.2781, 0.6887], ["O", 0.5568, 0.0122, 0.5015], ["Hf", 0.6673, 0.0515, 0.722], ["O", 0.8034, 0.7227, 0.6647], ["Hf", 0.2716, 0.2929, 0.8224], ["O", 0.8779, 0.932, 0.8399], ["O", 0.3678, 0.0994, 0.6632], ["O", 0.9857, 0.2249, 0.5865], ["O", 0.8695, 0.3747, 0.9832], ["O", 0.4167, 0.7528, 0.8045], ["Hf", 0.1275, 0.9048, 0.746], ["O", 0.5862, 0.5113, 0.5124], ["O", 0.4739, 0.2417, 0.5884], ["Hf", 0.7749, 0.87, 0.6328], ["O", 0.0498, 0.0259, 0.8986], ["O", 0.764, 0.9564, 0.7655], ["O", 0.6782, 0.8141, 0.5806], ["O", 0.1588, 0.5899, 0.8556], ["Hf", 0.9485, 0.6568, 0.7481], ["O", 0.5169, 0.9815, 0.757], ["Hf", 0.9168, 0.8911, 0.906], ["O", 0.3939, 0.3777, 0.4842], ["Hf", 0.3366, 0.9552, 0.6239], ["O", 0.0332, 0.2456, 0.9462], ["O", 0.7638, 0.1772, 0.6851], ["O", 0.2137, 0.9236, 0.8108], ["O", 0.1162, 0.4984, 0.6793], ["O", 0.964, 0.5677, 0.9012], ["O", 0.7355, 0.5566, 0.951], ["Hf", 0.0296, 0.2004, 0.8809], ["O", 0.0548, 0.5173, 0.77], ["O", 0.8085, 0.9777, 0.9468], ["O", 0.3792, 0.4742, 0.6167], ["O", 0.6143, 0.8979, 0.8376], ["O", 0.0701, 0.7685, 0.785], ["O", 0.6243, 0.5811, 0.6218], ["Hf", 0.0297, 0.6514, 0.5506], ["O", 0.4892, 0.6063, 0.9643], ["Hf", 0.4358, 0.4799, 0.9221], ["Hf", 0.0588, 0.1922, 0.746], ["O", 0.0312, 0.0392, 0.5113], ["O", 0.8617, 0.3579, 0.6373], ["O", 0.6856, 0.1491, 0.8023], ["O", 0.302, 0.7735, 0.6276], ["O", 0.0904, 0.8075, 0.8829], ["O", 0.3619, 0.3651, 0.7], ["O", 0.8583, 0.5244, 0.7141], ["O", 0.4248, 0.597, 0.8722], ["O", 0.3198, 0.6154, 0.6882], ["Hf", 0.6895, 0.6169, 0.6984], ["O", 0.2608, 0.5177, 0.944], ["O", 0.104, 0.352, 0.8513], ["O", 0.0491, 0.7606, 0.6041], ["O", 0.5324, 0.7177, 0.6842], ["O", 0.3921, 0.8679, 0.4842], ["O", 0.4748, 0.6955, 0.566], ["Hf", 0.1455, 0.6747, 0.6477], ["O", 0.6399, 0.6634, 0.8406], ["O", 0.1647, 0.7372, 0.5143], ["O", 0.069, 0.7565, 0.7019], ["O", 0.1224, 0.6394, 0.9897], ["O", 0.1969, 0.0803, 0.7318], ["O", 0.6524, 0.7465, 0.5015], ["Hf", 0.8442, 0.161, 0.6236], ["Hf", 0.2255, 0.4814, 0.732], ["Hf", 0.4083, 0.7217, 0.7353], ["O", 0.8056, 0.7578, 0.8849], ["Hf", 0.5329, 0.0559, 0.8212], ["O", 0.8806, 0.2485, 0.7603], ["Hf", 0.4876, 0.7929, 0.8701], ["Hf", 0.5327, 0.845, 0.5402]]}, "definitions": "The barrier for holes is the channel's valence edge less the insulator's, and that for electrons is the insulator's conduction edge less the channel's. By our own rule, the glass's valence edge passes over one filled level for every 20 anions, which in oxides usually puts it 0.2 to 0.7 eV under the highest, and with nitrogen can put it further. Its conduction edge passes over up to as many empty levels that are spread over fewer than ten atoms.", "run_times": ["r²SCAN and HSE06 on the channel's crystal in our DFT code (8 atoms): 40 s on 16 vCPUs (AMD EPYC).", "melt, quench and vibrations of the glass with PET-MAD, 6 runs (99 atoms): 858 to 1,550 s each on 4 vCPUs (AMD EPYC, Intel Xeon).", "r²SCAN relaxation of the glass in our DFT code, 6 runs (99 atoms): 121 to 575 s each on 16 vCPUs (AMD EPYC, Intel Xeon).", "levels of the glass in our DFT code, once with HSE06 and twice with dielectric-dependent PBE0, 6 runs (99 atoms): 457 to 883 s each on 16 vCPUs (AMD EPYC, Intel Xeon).", "melt and quench of the insulator on the channel with PET-MAD, 10 runs (218 atoms): 521 to 1,100 s each on 16 vCPUs (AMD EPYC, Intel Xeon).", "r²SCAN relaxation of the stack in our DFT code, 10 runs (218 atoms): 183 to 471 s each on 16 vCPUs (AMD EPYC, Intel Xeon)."]}